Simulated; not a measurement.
{"formula": "SrC6", "space_group": "P6_3/mmc", "property": "relaxed structure and formation energy", "method": {"name": "r²SCAN", "program": "dft", "known_error": "On alloys and other crystals with few anions or none in our tests, it missed measured formation enthalpies by 0.05 eV per atom and volumes by 1.5% on average. Its competing phases and elements may have used one too. Put on one zero, their energies agreed within 0.13 meV per atom in nine of ten, but about one magnetic run in fifty ended in another state."}, "notes": ["A learned potential took the relaxation's first steps, and DFT finished it. No distortion of lower symmetry was looked for, except any that an order of spins or orbitals brings, so the crystal may be unstable against one.", "The hull is built from a list of measured and predicted phases of these elements, in the same method. Most of those were relaxed by a learned potential and then loosely by DFT, which in a few left the potential's cell as it was.", "The states at the Fermi level are averaged over about 0.1 eV.", "Our list of phases has no other structure of this formula, so none was compared.", "The relaxed crystal is itself among the listed phases, one from the Materials Project."], "structure": {"cell": {"a": 4.319, "c": 9.847}, "sites": [["Sr", "2c", "1/3", "2/3", 0.25], ["C", "12i", 0.3334, 0, 0]], "relaxed_in": "r²SCAN", "before_relaxation": {"source": "a calculated one from the Materials Project", "space_group": "P6_3/mmc", "cell": {"a": 4.324, "c": 9.791}, "sites": [["Sr", "2c", "1/3", "2/3", 0.25], ["C", "12i", 0.3334, 0, 0]]}}, "values": {"formation_energy_eV_per_atom": -0.081, "energy_above_hull_meV_per_atom": 0, "cohesive_energy_eV_per_atom": 6.86, "band_gap_eV": 0.0, "states_at_fermi_level_per_eV_per_atom": 0.23, "unenhanced_sommerfeld_coefficient_mJ_per_K2_per_mol_of_atoms": 0.53, "density_g_per_cm3": 3.33, "volume_Å3_per_atom": 11.36, "magnetic_order": "none", "dimensions_of_bonding": 3, "is_polar": false, "nearest_neighbours_Å": {"C–C": 1.44, "Sr–C": 2.85}, "neighbours": {"Sr": "12 C at 2.85 Å", "C": "3 C at 1.44 Å and 2 Sr at 2.85 Å"}, "lowest_mixture_of_other_formulas": [{"formula": "SrC8", "space_group": "Fddd", "share_of_atoms": 0.89, "formation_energy_eV_per_atom": -0.061, "structure_is_from": "OQMD"}, {"formula": "Sr2C3", "space_group": "C2/m", "share_of_atoms": 0.11, "formation_energy_eV_per_atom": -0.172, "structure_is_from": "our own calculations"}], "energy_above_that_mixture_meV_per_atom": -8}, "measured": ["Measured: band gap 0 eV (a metal, no gap)."], "notes_on_the_results": {"notes": ["Through its 12 C, Sr shares edges with 6 Sr.", "The formation energy is relative to fcc Sr (ferromagnetic in r²SCAN, unlike the real metal; the moments lower that metal by about 8 meV per Sr atom) and graphite.", "No moments survive from a start with parallel spins."]}, "run_times": {"relaxation_and_ground_state": ["The learned potential PET-MAD, first guess at the structure, which DFT may not use (14 atoms): 11 s on 4 vCPUs (Intel Xeon).", "r²SCAN single point, 4 runs (14 atoms): from 6 s (720 k-points) to 23 s (256 k-points, spin-polarised, light settings) on 4 vCPUs, summing to 50 s.", "r²SCAN relaxation, 2 runs (14 atoms, 6 steps): 14 s (324 k-points) and 31 s (720 k-points) on 4 vCPUs (Intel Xeon Platinum 8259CL).", "r²SCAN single point with band energies (14 atoms, 324 k-points, bands at 128 k-points): 28 s on 4 vCPUs (Intel Xeon Platinum 8488C).", "Together these used 8.9 vCPU-minutes."]}}